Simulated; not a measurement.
{"formula": "NpTaO4", "space_group": "P2/c", "property": "altermagnetism and spin splitting", "method": {"name": "r²SCAN+U (U = 1 eV on Np)", "program": "dft", "known_error": "Its classing of a given order agreed with a second analysis for all 137 antiferromagnets in our tests, so it is as sure as the calculated order and structure."}, "notes": ["These values belong to the calculated collinear order, which may well not be the real one, and another order would have others.", "The values leave out spin–orbit coupling.", "The remaining notes are on the crystal's structure and ground state.", "The moments on neptunium are the spins alone, without the orbital moment, which opposes the spin and is usually as large or larger. The real moments on neptunium, and their order, may be quite different, or they may vanish.", "With spin–orbit coupling a gap in r²SCAN+U is usually too narrow, so it needn't be nearer the real one than the gap without.", "r²SCAN+U can choose the wrong magnetic order, or give one to a crystal that really has none."], "values": {"is_altermagnet": false, "largest_spin_moment_within_a_sphere_μB": 3.42}, "structure": {"cell": {"a": 5.273, "b": 5.636, "c": 5.459, "beta": 97.13}, "sites": [["Np", "2e", 0, 0.2293, 0.25], ["Ta", "2f", 0.5, 0.681, 0.25], ["O", "4g", 0.2571, 0.0962, 0.6149], ["O", "4g", 0.2784, 0.4358, 0.9962]], "relaxed_in": "r²SCAN+U (U = 1 eV on Np)", "starting_structure": "a calculated one from the Open Quantum Materials Database"}, "ground_state": {"method": "r²SCAN+U", "program": "dft", "energy_above_hull_meV_per_atom": 0, "magnetic_order": "antiferromagnetic"}, "notes_on_the_results": {"notes": ["In the calculated order, spins are opposed in all of the Np–Np pairs at 3.76 Å and in all at 4.09 Å. The real crystal's pattern can be another.", "It isn't an altermagnet, since an inversion takes one spin's atoms to the other's, which makes the two spins' bands the same at every k-point. None of the orders that were searched is one."]}}